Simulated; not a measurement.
{"formula": "BaPd", "space_group": "Cmcm", "property": "surface energy and work function", "of": {"face": "(0 1 0)", "termination": "Ba, with Pd at 0.81 Å beneath it as cut"}, "method": {"name": "r²SCAN on a slab", "program": "dft", "known_error": "In our r²SCAN tests, work functions were 0.2 eV too low on average and up to 0.7 (37 faces of 16 crystals), and five elements' mean surface energies within 21% of measurement; compounds' are untested."}, "notes": ["The surface stress is rough: in our test on one face of a metal, it went from 0.8 to 1.9 N/m with the mesh and the thickness.", "The cut breaks 19.3 Ba–Ba (4.18 Å) and 9.7 Ba–Pd (3.47 Å) bonds per nm², for the two new faces together.", "The slab is bare and stoichiometric. A learned potential (PET-OMat) chose its cut and starting positions, from which r²SCAN relaxed it. A reconstruction may have been missed, and no other thickness was tried.", "The remaining notes are on the crystal's structure and ground state.", "A real form can lie above another if it is made at high pressure or temperature. DFT can also misrank two forms, as r²SCAN puts rutile above anatase, and hcp Co above bcc."], "caution": "Some of these results are doubtful; see the notes after them.", "structure": {"cell": {"a": 4.426, "b": 11.829, "c": 4.679}, "sites": [["Ba", "4c", 0, 0.1376, 0.25], ["Pd", "4c", 0, 0.431, 0.25]], "relaxed_in": "r²SCAN", "starting_structure": "a calculated one from the Materials Project", "slab": {"atoms": 12, "thickness_A": 17.7, "surface_cell": {"a": 4.43, "b": 4.68, "gamma": 90.0}}}, "values": {"surface_energy_J_per_m2": 0.33, "work_function_eV": 2.05, "tensile_surface_stress_averaged_over_directions_N_per_m": 0.8, "outer_atoms_move_out_from_slab_middle_A": {"Ba": 0.05}}, "ground_state": {"method": "r²SCAN", "program": "dft", "energy_above_hull_meV_per_atom": 9, "magnetic_order": "none"}, "notes_on_the_results": {"notes": ["The atoms of so soft a crystal can stay where the learned potential left them, with forces under the limit, so the outer atoms' moves are unsure.", "The remaining notes are on the crystal's structure and ground state.", "The crystal lies 9 meV per atom above another structure of this formula, one from the Materials Project in space group P6_3/mmc."]}, "run_times": {"this_property": ["The learned potential PET-OMat, first guess at the structure, which DFT may not use (4 atoms): 8 s on 4 vCPUs (Intel Xeon).", "The learned potential PET-OMat, screening and relaxations of candidate slabs, 3 runs (at most 112 atoms): from 22 s (1 face) to 1.8 min (12 faces) on 16 vCPUs, summing to 2.8 min.", "r²SCAN relaxation in a fixed cell, 4 runs (cell with vacuum): from 14 s (12 atoms, 81 k-points, 3 steps) to 80 s (24 atoms, 30 k-points, 4 steps) on 16 vCPUs (AMD EPYC), summing to 2.4 min.", "r²SCAN single point, 5 runs: from 19 s (12 atoms, 156 k-points, cell with vacuum) to 1.8 min (24 atoms, 63 k-points, cell with vacuum) on 16 vCPUs (AMD EPYC), summing to 3.1 min.", "r²SCAN single point, 3 runs (4 atoms): from 36 s (2,366 k-points) to 47 s (1,728 k-points) on 4 vCPUs (AMD EPYC), summing to 2.1 min.", "Together these used 2.4 vCPU-hours.", "These runs were for 4 cuts of its faces together."]}}